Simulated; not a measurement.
{"material": "amorphous Ga₀.₆Nb₀.₄O₁.₉ on 4H-SiC", "family": "amorphous insulators on GaN and silicon carbide", "design": {"channel": "4H-SiC", "host": "Ga", "guest": "Nb", "share": 0.4, "nitrogen": 0}, "what": "one periodic stack of amorphous Ga₀.₆Nb₀.₄O₁.₉ and 4H-SiC(0001), with two interfaces", "formula": "Ga22Nb14C120H24O80Si120", "method": "Quenched from the melt with the learned potential PET-MAD, and partly relaxed in r²SCAN with the channel's inner planes held. The barriers use this stack's line-up, HSE06 edges for the channel, and dielectric-dependent PBE0 edges for the vibrating glass. The channel is two mirrored halves, whose backs are capped with hydrogen and face each other across a gap.", "check_against_measurements": {"summary": "Barriers for holes were compared with 18 photoemission values from three groups, mostly of simple oxides on GaN. A change of insulator within one group's values was 0.63 eV off, against 1.03 eV for predicting no change, but among the metal oxides alone it was hardly better than predicting no change. Barriers for electrons failed the same check (1.6 eV off, no better than no change), and oxynitrides, the interface's own dipole and the other properties are unchecked.", "properties": {"barrier for holes": {"bar": "missed, with an error in a change of 0.63 eV, where 0.5 was allowed and predicting no change gives 1.03", "least_change_taken_as_resolved": "0.65 eV"}}, "failed": {"barrier for electrons": "an error in a change of 1.63 eV, against a bar of 0.50 and 1.60 for predicting no change"}}, "known_limit": "Against 12 measured cases on GaN and SiC, ten of this method's conduction edges were within about 0.8 eV, as often high as low. MgO's was about 3 eV too low, and that of an oxide of Al and Ti 1.5 eV too high. So a change in the barrier for electrons between insulators was no better than predicting none.", "caveats": ["By our own rule, a cell is partly crystallised if its cations' strongest Bragg peak is over half a perfect crystal's. Glassy ones have 0.15 to 0.4 of it, and some lie between.", "The hybrid's gaps of these glasses can miss those of real films by about 2 eV either way. Silica's is 9.9 eV against a measured 8.9 (Afanas'ev and Stesmans, 2000), and MgO's barriers on GaN are 2.3 eV for holes and 0.1 for electrons, against a measured 1.2 and 2.8 (Supardan and colleagues, 2019)."], "quench_ps": 14.1, "partly_crystallised": false, "strongest_bragg_peak_of_the_cations": 0.312, "barriers_ev": {"electrons": 0.239, "holes": 2.297}, "r2scan_gap_at_one_k_point_ev": 1.934, "largest_force_left_ev_angstrom": 0.055, "structure_from_learned_potential": {"lattice_angstrom": [[9.228, 5.328, 0.0], [-9.228, 5.328, 0.0], [0.0, 0.0, 45.441]], "sites_fractional": [["Si", 0.9953, 0.5, 0.605], ["Si", 0.1648, 0.8363, 0.6035], ["Si", 0.998, 0.0022, 0.6031], ["Si", 0.1686, 0.3388, 0.6043], ["Si", 0.3347, 0.6672, 0.6028], ["Si", 0.3332, 0.1673, 0.6031], ["Si", 0.5003, 0.5016, 0.6037], ["Si", 0.667, 0.8385, 0.6028], ["Si", 0.4963, 0.9994, 0.6023], ["Si", 0.6669, 0.339, 0.6036], ["Si", 0.8349, 0.6697, 0.6039], ["Si", 0.8339, 0.1681, 0.6023], ["C", 0.1651, 0.6671, 0.5911], ["C", 0.3315, 0.0003, 0.5887], ["C", 0.1661, 0.1692, 0.5903], ["C", 0.3343, 0.502, 0.5889], ["C", 0.4991, 0.8346, 0.5887], ["C", 0.4996, 0.3346, 0.5895], ["C", 0.668, 0.6699, 0.5903], ["C", 0.8334, 0.0023, 0.5884], ["C", 0.6654, 0.169, 0.5904], ["C", 0.8332, 0.5031, 0.5892], ["C", 0.9993, 0.8358, 0.5894], ["C", 0.0001, 0.3365, 0.5901], ["Si", 0.166, 0.6663, 0.5485], ["Si", 0.3327, 0.9998, 0.5475], ["Si", 0.1665, 0.1672, 0.5482], ["Si", 0.3334, 0.5002, 0.5478], ["Si", 0.4997, 0.8332, 0.5475], ["Si", 0.4999, 0.3336, 0.548], ["Si", 0.667, 0.6671, 0.5482], ["Si", 0.8335, 0.0002, 0.5474], ["Si", 0.6664, 0.1673, 0.5481], ["Si", 0.8334, 0.5006, 0.5479], ["Si", 0.9997, 0.8337, 0.5479], ["Si", 0.0003, 0.3343, 0.5482], ["C", 0.1667, 0.5, 0.5339], ["C", 0.3333, 0.8333, 0.5339], ["C", 0.1667, 1.0, 0.5339], ["C", 0.3333, 0.3333, 0.5339], ["C", 0.5, 0.6667, 0.5339], ["C", 0.5, 0.1667, 0.5339], ["C", 0.6667, 0.5, 0.5339], ["C", 0.8333, 0.8333, 0.5339], ["C", 0.6667, 1.0, 0.5339], ["C", 0.8333, 0.3333, 0.5339], ["C", 0.0, 0.6667, 0.5339], ["C", 0.0, 0.1667, 0.5339], ["Si", 0.1667, 0.5, 0.4923], ["Si", 0.3333, 0.8333, 0.4923], ["Si", 0.1667, 1.0, 0.4923], ["Si", 0.3333, 0.3333, 0.4923], ["Si", 0.5, 0.6667, 0.4923], ["Si", 0.5, 0.1667, 0.4923], ["Si", 0.6667, 0.5, 0.4923], ["Si", 0.8333, 0.8333, 0.4923], ["Si", 0.6667, 1.0, 0.4923], ["Si", 0.8333, 0.3333, 0.4923], ["Si", 0.0, 0.6667, 0.4923], ["Si", 0.0, 0.1667, 0.4923], ["C", 0.1667, 0.6667, 0.4784], ["C", 0.3333, 0.0, 0.4784], ["C", 0.1667, 0.1667, 0.4784], ["C", 0.3333, 0.5, 0.4784], ["C", 0.5, 0.8333, 0.4784], ["C", 0.5, 0.3333, 0.4784], ["C", 0.6667, 0.6667, 0.4784], ["C", 0.8333, 0.0, 0.4784], ["C", 0.6667, 0.1667, 0.4784], ["C", 0.8333, 0.5, 0.4784], ["C", 0.0, 0.8333, 0.4784], ["C", 0.0, 0.3333, 0.4784], ["Si", 0.1667, 0.6667, 0.4368], ["Si", 0.3333, 0.0, 0.4368], ["Si", 0.1667, 0.1667, 0.4368], ["Si", 0.3333, 0.5, 0.4368], ["Si", 0.5, 0.8333, 0.4368], ["Si", 0.5, 0.3333, 0.4368], ["Si", 0.6667, 0.6667, 0.4368], ["Si", 0.8333, 0.0, 0.4368], ["Si", 0.6667, 0.1667, 0.4368], ["Si", 0.8333, 0.5, 0.4368], ["Si", 0.0, 0.8333, 0.4368], ["Si", 0.0, 0.3333, 0.4368], ["C", 1.0, 0.5, 0.4231], ["C", 0.1667, 0.8333, 0.4231], ["C", 0.0, 0.0, 0.4231], ["C", 0.1667, 0.3333, 0.4231], ["C", 0.3333, 0.6667, 0.4231], ["C", 0.3333, 0.1667, 0.4231], ["C", 0.5, 0.5, 0.4231], ["C", 0.6667, 0.8333, 0.4231], ["C", 0.5, 1.0, 0.4231], ["C", 0.6667, 0.3333, 0.4231], ["C", 0.8333, 0.6667, 0.4231], ["C", 0.8333, 0.1667, 0.4231], ["Si", 1.0, 0.5, 0.3814], ["Si", 0.1667, 0.8333, 0.3814], ["Si", 0.0, 0.0, 0.3814], ["Si", 0.1667, 0.3333, 0.3814], ["Si", 0.3333, 0.6667, 0.3814], ["Si", 0.3333, 0.1667, 0.3814], ["Si", 0.5, 0.5, 0.3814], ["Si", 0.6667, 0.8333, 0.3814], ["Si", 0.5, 1.0, 0.3814], ["Si", 0.6667, 0.3333, 0.3814], ["Si", 0.8333, 0.6667, 0.3814], ["Si", 0.8333, 0.1667, 0.3814], ["C", 0.1667, 0.6667, 0.3676], ["C", 0.3333, 0.0, 0.3676], ["C", 0.1667, 0.1667, 0.3676], ["C", 0.3333, 0.5, 0.3676], ["C", 0.5, 0.8333, 0.3676], ["C", 0.5, 0.3333, 0.3676], ["C", 0.6667, 0.6667, 0.3676], ["C", 0.8333, 0.0, 0.3676], ["C", 0.6667, 0.1667, 0.3676], ["C", 0.8333, 0.5, 0.3676], ["C", 0.0, 0.8333, 0.3676], ["C", 0.0, 0.3333, 0.3676], ["H", 0.1667, 0.6667, 0.344], ["H", 0.3333, 0.0, 0.344], ["H", 0.1667, 0.1667, 0.344], ["H", 0.3333, 0.5, 0.344], ["H", 0.5, 0.8333, 0.344], ["H", 0.5, 0.3333, 0.344], ["H", 0.6667, 0.6667, 0.344], ["H", 0.8333, 0.0, 0.344], ["H", 0.6667, 0.1667, 0.344], ["H", 0.8333, 0.5, 0.344], ["H", 0.0, 0.8333, 0.344], ["H", 0.0, 0.3333, 0.344], ["Si", 0.003, 0.5044, 0.0009], ["Si", 0.1667, 0.838, 0.0001], ["Si", 0.9976, 0.0025, 0.0008], ["Si", 0.1652, 0.3337, 0.001], ["Si", 0.3282, 0.6642, 0.9999], ["Si", 0.3314, 0.1674, 0.9993], ["Si", 0.4964, 0.4974, 0.9996], ["Si", 0.6665, 0.833, 0.0013], ["Si", 0.5014, 0.004, 0.9991], ["Si", 0.6708, 0.3385, 0.9984], ["Si", 0.8315, 0.6681, 0.9997], ["Si", 0.8346, 0.1692, 0.0012], ["C", 0.1667, 0.6713, 0.0144], ["C", 0.3344, 0.0028, 0.0135], ["C", 0.166, 0.1673, 0.0143], ["C", 0.3324, 0.4999, 0.0141], ["C", 0.498, 0.8337, 0.0126], ["C", 0.5013, 0.333, 0.0127], ["C", 0.664, 0.6643, 0.0138], ["C", 0.8319, 0.0016, 0.0147], ["C", 0.6681, 0.1711, 0.0134], ["C", 0.8339, 0.503, 0.0131], ["C", 0.9975, 0.8346, 0.0136], ["C", 0.0004, 0.3358, 0.0145], ["Si", 0.1668, 0.6678, 0.0556], ["Si", 0.3337, 0.0006, 0.0551], ["Si", 0.1667, 0.1667, 0.0556], ["Si", 0.3334, 0.5, 0.0555], ["Si", 0.4993, 0.8334, 0.0549], ["Si", 0.5004, 0.333, 0.0549], ["Si", 0.666, 0.6658, 0.0554], ["Si", 0.8332, 0.0004, 0.0559], ["Si", 0.6667, 0.1678, 0.0552], ["Si", 0.8331, 0.5003, 0.0552], ["Si", 0.9995, 0.8334, 0.0553], ["Si", 0.0002, 0.3338, 0.0558], ["C", 0.1667, 0.5, 0.0691], ["C", 0.3333, 0.8333, 0.0691], ["C", 0.1667, 1.0, 0.0691], ["C", 0.3333, 0.3333, 0.0691], ["C", 0.5, 0.6667, 0.0691], ["C", 0.5, 0.1667, 0.0691], ["C", 0.6667, 0.5, 0.0691], ["C", 0.8333, 0.8333, 0.0691], ["C", 0.6667, 1.0, 0.0691], ["C", 0.8333, 0.3333, 0.0691], ["C", 0.0, 0.6667, 0.0691], ["C", 0.0, 0.1667, 0.0691], ["Si", 0.1667, 0.5, 0.1108], ["Si", 0.3333, 0.8333, 0.1108], ["Si", 0.1667, 1.0, 0.1108], ["Si", 0.3333, 0.3333, 0.1108], ["Si", 0.5, 0.6667, 0.1108], ["Si", 0.5, 0.1667, 0.1108], ["Si", 0.6667, 0.5, 0.1108], ["Si", 0.8333, 0.8333, 0.1108], ["Si", 0.6667, 1.0, 0.1108], ["Si", 0.8333, 0.3333, 0.1108], ["Si", 0.0, 0.6667, 0.1108], ["Si", 0.0, 0.1667, 0.1108], ["C", 0.1667, 0.6667, 0.1247], ["C", 0.3333, 0.0, 0.1247], ["C", 0.1667, 0.1667, 0.1247], ["C", 0.3333, 0.5, 0.1247], ["C", 0.5, 0.8333, 0.1247], ["C", 0.5, 0.3333, 0.1247], ["C", 0.6667, 0.6667, 0.1247], ["C", 0.8333, 0.0, 0.1247], ["C", 0.6667, 0.1667, 0.1247], ["C", 0.8333, 0.5, 0.1247], ["C", 0.0, 0.8333, 0.1247], ["C", 0.0, 0.3333, 0.1247], ["Si", 0.1667, 0.6667, 0.1662], ["Si", 0.3333, 0.0, 0.1662], ["Si", 0.1667, 0.1667, 0.1662], ["Si", 0.3333, 0.5, 0.1662], ["Si", 0.5, 0.8333, 0.1662], ["Si", 0.5, 0.3333, 0.1662], ["Si", 0.6667, 0.6667, 0.1662], ["Si", 0.8333, 0.0, 0.1662], ["Si", 0.6667, 0.1667, 0.1662], ["Si", 0.8333, 0.5, 0.1662], ["Si", 0.0, 0.8333, 0.1662], ["Si", 0.0, 0.3333, 0.1662], ["C", 1.0, 0.5, 0.18], ["C", 0.1667, 0.8333, 0.18], ["C", 0.0, 0.0, 0.18], ["C", 0.1667, 0.3333, 0.18], ["C", 0.3333, 0.6667, 0.18], ["C", 0.3333, 0.1667, 0.18], ["C", 0.5, 0.5, 0.18], ["C", 0.6667, 0.8333, 0.18], ["C", 0.5, 1.0, 0.18], ["C", 0.6667, 0.3333, 0.18], ["C", 0.8333, 0.6667, 0.18], ["C", 0.8333, 0.1667, 0.18], ["Si", 1.0, 0.5, 0.2216], ["Si", 0.1667, 0.8333, 0.2216], ["Si", 0.0, 0.0, 0.2216], ["Si", 0.1667, 0.3333, 0.2216], ["Si", 0.3333, 0.6667, 0.2216], ["Si", 0.3333, 0.1667, 0.2216], ["Si", 0.5, 0.5, 0.2216], ["Si", 0.6667, 0.8333, 0.2216], ["Si", 0.5, 1.0, 0.2216], ["Si", 0.6667, 0.3333, 0.2216], ["Si", 0.8333, 0.6667, 0.2216], ["Si", 0.8333, 0.1667, 0.2216], ["C", 0.1667, 0.6667, 0.2355], ["C", 0.3333, 0.0, 0.2355], ["C", 0.1667, 0.1667, 0.2355], ["C", 0.3333, 0.5, 0.2355], ["C", 0.5, 0.8333, 0.2355], ["C", 0.5, 0.3333, 0.2355], ["C", 0.6667, 0.6667, 0.2355], ["C", 0.8333, 0.0, 0.2355], ["C", 0.6667, 0.1667, 0.2355], ["C", 0.8333, 0.5, 0.2355], ["C", 0.0, 0.8333, 0.2355], ["C", 0.0, 0.3333, 0.2355], ["H", 0.1667, 0.6667, 0.2591], ["H", 0.3333, 0.0, 0.2591], ["H", 0.1667, 0.1667, 0.2591], ["H", 0.3333, 0.5, 0.2591], ["H", 0.5, 0.8333, 0.2591], ["H", 0.5, 0.3333, 0.2591], ["H", 0.6667, 0.6667, 0.2591], ["H", 0.8333, 0.0, 0.2591], ["H", 0.6667, 0.1667, 0.2591], ["H", 0.8333, 0.5, 0.2591], ["H", 0.0, 0.8333, 0.2591], ["H", 0.0, 0.3333, 0.2591], ["O", 0.1591, 0.1688, 0.9212], ["Ga", 0.996, 0.1749, 0.9395], ["O", 0.3165, 0.1685, 0.9632], ["O", 0.7828, 0.3471, 0.6961], ["Nb", 0.7795, 0.8193, 0.9318], ["O", 0.6904, 0.3462, 0.9607], ["O", 0.1576, 0.3297, 0.9648], ["Ga", 0.6728, 0.1654, 0.9453], ["O", 0.6669, 0.862, 0.6385], ["O", 0.5577, 0.34, 0.7389], ["O", 0.823, 0.7921, 0.8013], ["O", 0.1805, 0.3576, 0.6397], ["Ga", 0.4771, 0.0043, 0.8379], ["O", 0.4328, 0.3143, 0.903], ["Nb", 0.1529, 0.5344, 0.9344], ["O", 0.6663, 0.9786, 0.6868], ["O", 0.3479, 0.853, 0.686], ["Ga", 0.0546, 0.3031, 0.7874], ["O", 0.684, 0.7089, 0.7358], ["O", 0.9715, 0.4942, 0.6411], ["O", 0.3007, 0.4861, 0.9191], ["O", 0.9914, 0.0071, 0.9646], ["Ga", 0.6731, 0.703, 0.6942], ["Nb", 0.3428, 0.3508, 0.9336], ["O", 0.4108, 0.6504, 0.8567], ["O", 0.8982, 0.1704, 0.8689], ["O", 0.2291, 0.374, 0.8572], ["Ga", 0.4935, 0.3227, 0.7783], ["O", 0.6804, 0.3614, 0.6396], ["O", 0.1877, 0.8025, 0.7484], ["O", 0.3766, 0.339, 0.8104], ["Ga", 0.0512, 0.6596, 0.7269], ["O", 0.6352, 0.1335, 0.7479], ["O", 0.1982, 0.473, 0.8038], ["O", 0.846, 0.8609, 0.6841], ["O", 0.9793, 0.6698, 0.6899], ["Nb", 0.8228, 0.4867, 0.6681], ["O", 0.4965, 0.6653, 0.8016], ["O", 0.8725, 0.2844, 0.7853], ["O", 0.6491, 0.318, 0.8003], ["O", 0.1594, 0.8491, 0.6395], ["Ga", 0.213, 0.129, 0.8098], ["O", 0.0527, 0.1624, 0.8113], ["O", 0.2353, 0.7048, 0.9122], ["O", 0.871, 0.5483, 0.7494], ["O", 0.1795, 0.1045, 0.853], ["O", 0.6811, 0.8279, 0.9659], ["Ga", 0.2778, 0.943, 0.7745], ["Ga", 0.9951, 0.83, 0.6652], ["O", 0.476, 0.1725, 0.851], ["Ga", 0.8387, 0.4422, 0.7839], ["O", 0.8398, 0.158, 0.6383], ["Ga", 0.0666, 0.1959, 0.8529], ["Nb", 0.6664, 0.0823, 0.7853], ["O", 0.9802, 0.9926, 0.6395], ["O", 0.499, 0.5017, 0.6392], ["O", 0.0128, 0.5127, 0.9652], ["Nb", 0.3192, 0.0172, 0.6686], ["Nb", 0.1098, 0.3505, 0.7139], ["O", 0.5153, 0.0225, 0.9635], ["Ga", 0.348, 0.495, 0.659], ["Ga", 0.6959, 0.5334, 0.736], ["O", 0.4671, 0.1398, 0.6922], ["Nb", 0.3483, 0.4924, 0.8272], ["O", 0.1187, 0.2871, 0.7511], ["Ga", 0.3353, 0.1543, 0.8776], ["Ga", 0.955, 0.5623, 0.8512], ["O", 0.3361, 0.1535, 0.6388], ["Ga", 0.8044, 0.5333, 0.934], ["Nb", 0.8462, 0.0339, 0.6673], ["O", 0.4515, 0.9815, 0.7945], ["O", 0.8483, 0.6722, 0.6404], ["O", 0.1409, 0.9259, 0.8038], ["O", 0.6032, 0.5107, 0.8483], ["O", 0.6702, 0.068, 0.8281], ["O", 0.7043, 0.164, 0.9067], ["O", 0.837, 0.1714, 0.9648], ["O", 0.6936, 0.5411, 0.6934], ["O", 0.167, 0.8582, 0.9644], ["Ga", 0.8715, 0.3204, 0.8917], ["O", 0.4815, 0.4757, 0.9636], ["O", 0.9634, 0.1807, 0.694], ["Nb", 0.3023, 0.7271, 0.8716], ["O", 0.3245, 0.1391, 0.7758], ["O", 0.2998, 0.6399, 0.9648], ["O", 0.8538, 0.0185, 0.917], ["O", 0.1194, 0.5689, 0.862], ["O", 0.8226, 0.667, 0.9631], ["O", 0.9801, 0.8605, 0.9187], ["Nb", 0.7149, 0.977, 0.8808], ["Nb", 0.1577, 0.984, 0.9347], ["O", 0.9504, 0.5885, 0.8099], ["O", 0.6212, 0.5306, 0.7767], ["O", 0.2858, 0.0094, 0.9053], ["O", 0.2881, 0.8562, 0.8467], ["O", 0.6958, 0.9347, 0.7742], ["O", 0.7581, 0.854, 0.8603], ["O", 0.7997, 0.3829, 0.8588], ["O", 0.728, 0.6296, 0.9098], ["O", 0.3515, 0.6684, 0.6393], ["O", 0.9263, 0.7194, 0.8556], ["Ga", 0.628, 0.3552, 0.8408], ["O", 0.1533, 0.9773, 0.6874], ["Nb", 0.6592, 0.7295, 0.7794], ["Nb", 0.4907, 0.8399, 0.6671], ["Ga", 0.9721, 0.7752, 0.8155], ["O", 0.0875, 0.5073, 0.7199], ["O", 0.5186, 0.9258, 0.8749], ["O", 0.924, 0.5039, 0.911], ["O", 0.6291, 0.8079, 0.9091], ["Ga", 0.6143, 0.2298, 0.7174], ["O", 0.0208, 0.3373, 0.9177], ["Ga", 0.7376, 0.6701, 0.8682], ["O", 0.477, 0.9821, 0.6385], ["O", 0.4963, 0.6776, 0.6845], ["O", 0.2828, 0.4118, 0.6959]]}, "structure_after_r2scan": {"lattice_angstrom": [[9.228, 5.328, 0.0], [-9.228, 5.328, 0.0], [0.0, 0.0, 45.441]], "sites_fractional": [["Si", 0.9961, 0.4982, 0.6044], ["Si", 0.1651, 0.8348, 0.6032], ["Si", 0.9977, 0.0001, 0.6029], ["Si", 0.169, 0.3375, 0.6041], ["Si", 0.3351, 0.6656, 0.6027], ["Si", 0.3335, 0.1656, 0.603], ["Si", 0.5007, 0.5001, 0.6034], ["Si", 0.6668, 0.837, 0.6026], ["Si", 0.496, 0.9973, 0.6022], ["Si", 0.667, 0.3372, 0.6032], ["Si", 0.8352, 0.6676, 0.6038], ["Si", 0.8345, 0.1663, 0.6022], ["C", 0.1658, 0.6659, 0.591], ["C", 0.3318, 0.9991, 0.5886], ["C", 0.1663, 0.1676, 0.5904], ["C", 0.3347, 0.5008, 0.5887], ["C", 0.4991, 0.8332, 0.5886], ["C", 0.4997, 0.3331, 0.5895], ["C", 0.6684, 0.6687, 0.5903], ["C", 0.8334, 0.0007, 0.5883], ["C", 0.6656, 0.1671, 0.5906], ["C", 0.8334, 0.5014, 0.589], ["C", 0.9993, 0.8341, 0.5893], ["C", 0.0003, 0.3347, 0.5899], ["Si", 0.1662, 0.6662, 0.5484], ["Si", 0.3328, 0.9996, 0.5475], ["Si", 0.1665, 0.1669, 0.5483], ["Si", 0.3336, 0.5, 0.5477], ["Si", 0.4997, 0.833, 0.5474], ["Si", 0.4998, 0.3332, 0.5479], ["Si", 0.6671, 0.667, 0.5482], ["Si", 0.8335, 0.9999, 0.5473], ["Si", 0.6663, 0.1668, 0.5481], ["Si", 0.8334, 0.5004, 0.5478], ["Si", 0.9996, 0.8333, 0.5478], ["Si", 0.0003, 0.3339, 0.5481], ["C", 0.1667, 0.5, 0.5339], ["C", 0.3333, 0.8333, 0.5339], ["C", 0.1667, 1.0, 0.5339], ["C", 0.3333, 0.3333, 0.5339], ["C", 0.5, 0.6667, 0.5339], ["C", 0.5, 0.1667, 0.5339], ["C", 0.6667, 0.5, 0.5339], ["C", 0.8333, 0.8333, 0.5339], ["C", 0.6667, 1.0, 0.5339], ["C", 0.8333, 0.3333, 0.5339], ["C", 0.0, 0.6667, 0.5339], ["C", 0.0, 0.1667, 0.5339], ["Si", 0.1667, 0.5, 0.4923], ["Si", 0.3333, 0.8333, 0.4923], ["Si", 0.1667, 1.0, 0.4923], ["Si", 0.3333, 0.3333, 0.4923], ["Si", 0.5, 0.6667, 0.4923], ["Si", 0.5, 0.1667, 0.4923], ["Si", 0.6667, 0.5, 0.4923], ["Si", 0.8333, 0.8333, 0.4923], ["Si", 0.6667, 1.0, 0.4923], ["Si", 0.8333, 0.3333, 0.4923], ["Si", 0.0, 0.6667, 0.4923], ["Si", 0.0, 0.1667, 0.4923], ["C", 0.1667, 0.6667, 0.4784], ["C", 0.3333, 0.0, 0.4784], ["C", 0.1667, 0.1667, 0.4784], ["C", 0.3333, 0.5, 0.4784], ["C", 0.5, 0.8333, 0.4784], ["C", 0.5, 0.3333, 0.4784], ["C", 0.6667, 0.6667, 0.4784], ["C", 0.8333, 0.0, 0.4784], ["C", 0.6667, 0.1667, 0.4784], ["C", 0.8333, 0.5, 0.4784], ["C", 0.0, 0.8333, 0.4784], ["C", 0.0, 0.3333, 0.4784], ["Si", 0.1667, 0.6667, 0.4368], ["Si", 0.3333, 0.0, 0.4368], ["Si", 0.1667, 0.1667, 0.4368], ["Si", 0.3333, 0.5, 0.4368], ["Si", 0.5, 0.8333, 0.4368], ["Si", 0.5, 0.3333, 0.4368], ["Si", 0.6667, 0.6667, 0.4368], ["Si", 0.8333, 0.0, 0.4368], ["Si", 0.6667, 0.1667, 0.4368], ["Si", 0.8333, 0.5, 0.4368], ["Si", 0.0, 0.8333, 0.4368], ["Si", 0.0, 0.3333, 0.4368], ["C", 1.0, 0.5, 0.4231], ["C", 0.1667, 0.8333, 0.4231], ["C", 0.0, 0.0, 0.4231], ["C", 0.1667, 0.3333, 0.4231], ["C", 0.3333, 0.6667, 0.4231], ["C", 0.3333, 0.1667, 0.4231], ["C", 0.5, 0.5, 0.4231], ["C", 0.6667, 0.8333, 0.4231], ["C", 0.5, 1.0, 0.4231], ["C", 0.6667, 0.3333, 0.4231], ["C", 0.8333, 0.6667, 0.4231], ["C", 0.8333, 0.1667, 0.4231], ["Si", 1.0, 0.5, 0.3814], ["Si", 0.1667, 0.8333, 0.3814], ["Si", 0.0, 0.0, 0.3814], ["Si", 0.1667, 0.3333, 0.3814], ["Si", 0.3333, 0.6667, 0.3814], ["Si", 0.3333, 0.1667, 0.3814], ["Si", 0.5, 0.5, 0.3814], ["Si", 0.6667, 0.8333, 0.3814], ["Si", 0.5, 1.0, 0.3814], ["Si", 0.6667, 0.3333, 0.3814], ["Si", 0.8333, 0.6667, 0.3814], ["Si", 0.8333, 0.1667, 0.3814], ["C", 0.1667, 0.6667, 0.3676], ["C", 0.3333, 0.0, 0.3676], ["C", 0.1667, 0.1667, 0.3676], ["C", 0.3333, 0.5, 0.3676], ["C", 0.5, 0.8333, 0.3676], ["C", 0.5, 0.3333, 0.3676], ["C", 0.6667, 0.6667, 0.3676], ["C", 0.8333, 0.0, 0.3676], ["C", 0.6667, 0.1667, 0.3676], ["C", 0.8333, 0.5, 0.3676], ["C", 0.0, 0.8333, 0.3676], ["C", 0.0, 0.3333, 0.3676], ["H", 0.1667, 0.6667, 0.344], ["H", 0.3333, 0.0, 0.344], ["H", 0.1667, 0.1667, 0.344], ["H", 0.3333, 0.5, 0.344], ["H", 0.5, 0.8333, 0.344], ["H", 0.5, 0.3333, 0.344], ["H", 0.6667, 0.6667, 0.344], ["H", 0.8333, 0.0, 0.344], ["H", 0.6667, 0.1667, 0.344], ["H", 0.8333, 0.5, 0.344], ["H", 0.0, 0.8333, 0.344], ["H", 0.0, 0.3333, 0.344], ["Si", 0.0019, 0.5022, 0.0006], ["Si", 0.1673, 0.8355, 0.0003], ["Si", 0.9986, 0.9994, 0.001], ["Si", 0.1658, 0.3315, 0.0007], ["Si", 0.3273, 0.6608, 0.9995], ["Si", 0.3319, 0.165, 0.9994], ["Si", 0.4968, 0.4949, 0.9993], ["Si", 0.6674, 0.83, 0.0007], ["Si", 0.5015, 0.0013, 0.9988], ["Si", 0.6712, 0.3349, 0.9985], ["Si", 0.8323, 0.6656, 0.0003], ["Si", 0.8348, 0.1657, 0.001], ["C", 0.1665, 0.6686, 0.0141], ["C", 0.3349, 0.0007, 0.0134], ["C", 0.1665, 0.1656, 0.0142], ["C", 0.333, 0.4979, 0.0138], ["C", 0.4982, 0.8309, 0.012], ["C", 0.5018, 0.3309, 0.0125], ["C", 0.6642, 0.6619, 0.0137], ["C", 0.8324, 0.9989, 0.0145], ["C", 0.6684, 0.1679, 0.0133], ["C", 0.8337, 0.5001, 0.0134], ["C", 0.9985, 0.8324, 0.0138], ["C", 0.0006, 0.334, 0.014], ["Si", 0.1667, 0.6672, 0.0555], ["Si", 0.3338, 0.0003, 0.0551], ["Si", 0.1667, 0.1664, 0.0555], ["Si", 0.3334, 0.4996, 0.0553], ["Si", 0.4992, 0.8327, 0.0547], ["Si", 0.5005, 0.3326, 0.0548], ["Si", 0.6658, 0.6653, 0.0553], ["Si", 0.8332, 0.9998, 0.0557], ["Si", 0.6667, 0.1672, 0.0551], ["Si", 0.833, 0.4998, 0.0553], ["Si", 0.9996, 0.8331, 0.0554], ["Si", 0.0002, 0.3336, 0.0555], ["C", 0.1667, 0.5, 0.0691], ["C", 0.3333, 0.8333, 0.0691], ["C", 0.1667, 1.0, 0.0691], ["C", 0.3333, 0.3333, 0.0691], ["C", 0.5, 0.6667, 0.0691], ["C", 0.5, 0.1667, 0.0691], ["C", 0.6667, 0.5, 0.0691], ["C", 0.8333, 0.8333, 0.0691], ["C", 0.6667, 1.0, 0.0691], ["C", 0.8333, 0.3333, 0.0691], ["C", 0.0, 0.6667, 0.0691], ["C", 0.0, 0.1667, 0.0691], ["Si", 0.1667, 0.5, 0.1108], ["Si", 0.3333, 0.8333, 0.1108], ["Si", 0.1667, 1.0, 0.1108], ["Si", 0.3333, 0.3333, 0.1108], ["Si", 0.5, 0.6667, 0.1108], ["Si", 0.5, 0.1667, 0.1108], ["Si", 0.6667, 0.5, 0.1108], ["Si", 0.8333, 0.8333, 0.1108], ["Si", 0.6667, 1.0, 0.1108], ["Si", 0.8333, 0.3333, 0.1108], ["Si", 0.0, 0.6667, 0.1108], ["Si", 0.0, 0.1667, 0.1108], ["C", 0.1667, 0.6667, 0.1247], ["C", 0.3333, 0.0, 0.1247], ["C", 0.1667, 0.1667, 0.1247], ["C", 0.3333, 0.5, 0.1247], ["C", 0.5, 0.8333, 0.1247], ["C", 0.5, 0.3333, 0.1247], ["C", 0.6667, 0.6667, 0.1247], ["C", 0.8333, 0.0, 0.1247], ["C", 0.6667, 0.1667, 0.1247], ["C", 0.8333, 0.5, 0.1247], ["C", 0.0, 0.8333, 0.1247], ["C", 0.0, 0.3333, 0.1247], ["Si", 0.1667, 0.6667, 0.1662], ["Si", 0.3333, 0.0, 0.1662], ["Si", 0.1667, 0.1667, 0.1662], ["Si", 0.3333, 0.5, 0.1662], ["Si", 0.5, 0.8333, 0.1662], ["Si", 0.5, 0.3333, 0.1662], ["Si", 0.6667, 0.6667, 0.1662], ["Si", 0.8333, 0.0, 0.1662], ["Si", 0.6667, 0.1667, 0.1662], ["Si", 0.8333, 0.5, 0.1662], ["Si", 0.0, 0.8333, 0.1662], ["Si", 0.0, 0.3333, 0.1662], ["C", 1.0, 0.5, 0.18], ["C", 0.1667, 0.8333, 0.18], ["C", 0.0, 0.0, 0.18], ["C", 0.1667, 0.3333, 0.18], ["C", 0.3333, 0.6667, 0.18], ["C", 0.3333, 0.1667, 0.18], ["C", 0.5, 0.5, 0.18], ["C", 0.6667, 0.8333, 0.18], ["C", 0.5, 1.0, 0.18], ["C", 0.6667, 0.3333, 0.18], ["C", 0.8333, 0.6667, 0.18], ["C", 0.8333, 0.1667, 0.18], ["Si", 1.0, 0.5, 0.2216], ["Si", 0.1667, 0.8333, 0.2216], ["Si", 0.0, 0.0, 0.2216], ["Si", 0.1667, 0.3333, 0.2216], ["Si", 0.3333, 0.6667, 0.2216], ["Si", 0.3333, 0.1667, 0.2216], ["Si", 0.5, 0.5, 0.2216], ["Si", 0.6667, 0.8333, 0.2216], ["Si", 0.5, 1.0, 0.2216], ["Si", 0.6667, 0.3333, 0.2216], ["Si", 0.8333, 0.6667, 0.2216], ["Si", 0.8333, 0.1667, 0.2216], ["C", 0.1667, 0.6667, 0.2355], ["C", 0.3333, 0.0, 0.2355], ["C", 0.1667, 0.1667, 0.2355], ["C", 0.3333, 0.5, 0.2355], ["C", 0.5, 0.8333, 0.2355], ["C", 0.5, 0.3333, 0.2355], ["C", 0.6667, 0.6667, 0.2355], ["C", 0.8333, 0.0, 0.2355], ["C", 0.6667, 0.1667, 0.2355], ["C", 0.8333, 0.5, 0.2355], ["C", 0.0, 0.8333, 0.2355], ["C", 0.0, 0.3333, 0.2355], ["H", 0.1667, 0.6667, 0.2591], ["H", 0.3333, 0.0, 0.2591], ["H", 0.1667, 0.1667, 0.2591], ["H", 0.3333, 0.5, 0.2591], ["H", 0.5, 0.8333, 0.2591], ["H", 0.5, 0.3333, 0.2591], ["H", 0.6667, 0.6667, 0.2591], ["H", 0.8333, 0.0, 0.2591], ["H", 0.6667, 0.1667, 0.2591], ["H", 0.8333, 0.5, 0.2591], ["H", 0.0, 0.8333, 0.2591], ["H", 0.0, 0.3333, 0.2591], ["O", 0.1609, 0.1612, 0.9211], ["Ga", 0.9963, 0.1622, 0.9401], ["O", 0.318, 0.1644, 0.9631], ["O", 0.7849, 0.3364, 0.695], ["Nb", 0.7861, 0.8027, 0.9329], ["O", 0.6952, 0.3408, 0.9607], ["O", 0.1578, 0.3247, 0.9643], ["Ga", 0.6742, 0.1579, 0.945], ["O", 0.6662, 0.8599, 0.6384], ["O", 0.5681, 0.3266, 0.7392], ["O", 0.8346, 0.7769, 0.8005], ["O", 0.1812, 0.3569, 0.6395], ["Ga", 0.4902, 0.9916, 0.8376], ["O", 0.4347, 0.3068, 0.9031], ["Nb", 0.1496, 0.5237, 0.9341], ["O", 0.6659, 0.9765, 0.6867], ["O", 0.3451, 0.8456, 0.6855], ["Ga", 0.0626, 0.2861, 0.7869], ["O", 0.6889, 0.6959, 0.7358], ["O", 0.9728, 0.4901, 0.6406], ["O", 0.2992, 0.4769, 0.9182], ["O", 0.9953, 0.0017, 0.9646], ["Ga", 0.6735, 0.6922, 0.6944], ["Nb", 0.3447, 0.3452, 0.9335], ["O", 0.4232, 0.6336, 0.8566], ["O", 0.9057, 0.1495, 0.869], ["O", 0.2336, 0.3577, 0.8563], ["Ga", 0.504, 0.3107, 0.7786], ["O", 0.6805, 0.3582, 0.6392], ["O", 0.1945, 0.7912, 0.7477], ["O", 0.3869, 0.3276, 0.8104], ["Ga", 0.0583, 0.6483, 0.7258], ["O", 0.6415, 0.1166, 0.7467], ["O", 0.2056, 0.4583, 0.8026], ["O", 0.8435, 0.8523, 0.6837], ["O", 0.9823, 0.6621, 0.6897], ["Nb", 0.8246, 0.4784, 0.6673], ["O", 0.5049, 0.6492, 0.8015], ["O", 0.8816, 0.2698, 0.7839], ["O", 0.6611, 0.3058, 0.8], ["O", 0.1597, 0.8465, 0.6393], ["Ga", 0.2237, 0.1145, 0.8098], ["O", 0.0623, 0.1467, 0.8111], ["O", 0.2382, 0.6918, 0.9116], ["O", 0.8792, 0.5358, 0.7487], ["O", 0.1938, 0.0924, 0.8528], ["O", 0.6843, 0.821, 0.9654], ["Ga", 0.287, 0.9288, 0.7744], ["Ga", 0.9952, 0.8228, 0.6653], ["O", 0.4899, 0.1602, 0.8513], ["Ga", 0.8492, 0.4292, 0.7831], ["O", 0.8412, 0.1545, 0.6383], ["Ga", 0.0752, 0.1777, 0.853], ["Nb", 0.6756, 0.0684, 0.7841], ["O", 0.9779, 0.9877, 0.6393], ["O", 0.5003, 0.4988, 0.639], ["O", 0.0036, 0.51, 0.9644], ["Nb", 0.3199, 0.0134, 0.6682], ["Nb", 0.1172, 0.3385, 0.7136], ["O", 0.5147, 0.0186, 0.9632], ["Ga", 0.3496, 0.4913, 0.6586], ["Ga", 0.7033, 0.521, 0.7356], ["O", 0.4683, 0.1335, 0.6921], ["Nb", 0.3535, 0.4782, 0.8266], ["O", 0.1271, 0.2733, 0.7506], ["Ga", 0.3498, 0.1467, 0.8776], ["Ga", 0.9734, 0.5495, 0.8503], ["O", 0.337, 0.1507, 0.6387], ["Ga", 0.827, 0.5244, 0.9367], ["Nb", 0.8449, 0.0274, 0.6668], ["O", 0.461, 0.968, 0.7939], ["O", 0.8498, 0.6668, 0.6403], ["O", 0.1515, 0.9113, 0.8038], ["O", 0.6255, 0.4956, 0.8491], ["O", 0.6808, 0.0582, 0.8268], ["O", 0.7073, 0.1559, 0.9065], ["O", 0.8371, 0.1639, 0.9645], ["O", 0.6946, 0.5309, 0.6933], ["O", 0.1686, 0.8525, 0.9644], ["Ga", 0.8768, 0.3046, 0.8915], ["O", 0.4817, 0.4728, 0.9633], ["O", 0.9702, 0.1723, 0.6932], ["Nb", 0.319, 0.7148, 0.872], ["O", 0.3355, 0.1263, 0.776], ["O", 0.2924, 0.631, 0.9645], ["O", 0.8536, 0.003, 0.9178], ["O", 0.1392, 0.5584, 0.8604], ["O", 0.8277, 0.6615, 0.9636], ["O", 0.988, 0.8561, 0.9185], ["Nb", 0.7282, 0.957, 0.881], ["Nb", 0.1654, 0.9804, 0.9349], ["O", 0.9638, 0.5744, 0.8091], ["O", 0.6299, 0.5172, 0.7763], ["O", 0.2938, 0.0035, 0.9058], ["O", 0.3043, 0.8424, 0.8467], ["O", 0.7046, 0.9198, 0.7735], ["O", 0.7735, 0.8369, 0.8603], ["O", 0.8199, 0.3679, 0.8576], ["O", 0.7475, 0.6164, 0.9108], ["O", 0.3539, 0.6654, 0.6392], ["O", 0.9427, 0.7046, 0.8553], ["Ga", 0.6455, 0.3399, 0.8408], ["O", 0.1527, 0.971, 0.6871], ["Nb", 0.6685, 0.7158, 0.7793], ["Nb", 0.4908, 0.8352, 0.6672], ["Ga", 0.9822, 0.7596, 0.8153], ["O", 0.0922, 0.4945, 0.7186], ["O", 0.5334, 0.9097, 0.8744], ["O", 0.9404, 0.4969, 0.9104], ["O", 0.6379, 0.7822, 0.9082], ["Ga", 0.6196, 0.2158, 0.7166], ["O", 0.0222, 0.3228, 0.9178], ["Ga", 0.7558, 0.654, 0.8695], ["O", 0.4747, 0.9763, 0.6385], ["O", 0.4988, 0.6734, 0.6846], ["O", 0.2895, 0.4028, 0.6953]]}, "definitions": "The barrier for holes is the channel's valence edge less the insulator's, and that for electrons is the insulator's conduction edge less the channel's. By our own rule, the glass's valence edge passes over one filled level for every 20 anions, which in oxides usually puts it 0.2 to 0.7 eV under the highest, and with nitrogen can put it further. Its conduction edge passes over up to as many empty levels that are spread over fewer than ten atoms.", "run_times": ["r²SCAN and HSE06 on the channel's crystal (8 atoms): 8 s on 16 vCPUs (Intel Xeon).", "melt, quench and vibrations of the glass with PET-MAD, 6 runs (110 atoms): 2,118 to 2,703 s each on 4 vCPUs (AMD EPYC).", "r²SCAN relaxation of the glass in the DFT code, 6 runs (110 atoms): 186 to 774 s each on 16 vCPUs (AMD EPYC, Intel Xeon).", "levels of the glass in the DFT code, once with HSE06 and twice with dielectric-dependent PBE0, 6 runs (110 atoms): 382 to 676 s each on 16 vCPUs (AMD EPYC, Intel Xeon).", "melt and quench of the insulator on the channel with PET-MAD, 10 runs (284 atoms): 1,337 to 2,484 s each on 16 vCPUs (AMD EPYC).", "r²SCAN relaxation of the stack in the DFT code, 10 runs (380 atoms): 254 to 841 s each on 16 vCPUs (Intel Xeon)."]}